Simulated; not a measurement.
{"formula": "Pu2VCl8", "space_group": "C2/m", "property": "electric field gradients and quadrupole couplings", "method": {"name": "r²SCAN+U+rVV10 (U = 1 eV on V)", "program": "dft", "known_error": "In our tests on 74 crystals, none a known magnet or with a U, 83 quadrupole couplings lay typically 10% from the measured ones, but small ones can be far off, and in four salts with nearly degenerate d orbitals Fe's Mössbauer splittings were mostly 1.6 to 3 times too large."}, "notes": ["The gradients are for atoms at rest. Vzz is the tensor's principal value of largest size. A coupling is the size of eQVzz/h, for the isotope's tabulated quadrupole moment Q (Stone, IAEA, INDC(NDS)-0833, 2021). A site's number counts its element's sites in the structure's order.", "Spin–orbit coupling is left out, which can move the gradients at and beside Pu. In our tests it moved some heavy elements' by next to nothing, and Bi's in Bi₂Se₃ by over half.", "The gradients are those of the magnetic state, whose order, uneven filling of the orbitals or slight distortion can give a site a gradient or an asymmetry that the structure's symmetry forbids. Where it makes a site's atoms differ, the largest is given. An NQR line leaves out the hyperfine field of that order, which would split it.", "The remaining notes are on the crystal's structure and ground state.", "A partly filled 5f shell has several states in r²SCAN, and a calculation can end in one that is up to 0.1 eV per atom above the lowest, with another gap and another ranking of the magnetic orders.", "r²SCAN puts the filled 5f levels of plutonium too high and the empty ones too low, so the real gap may be much wider than r²SCAN's, as it was by 1.5 to 2 eV in our tests of three dioxides.", "r²SCAN+U+rVV10 can choose the wrong magnetic order, or give one to a crystal that really has none."], "caution": "The crystal's structure or ground state is in some doubt; see the notes after the results.", "structure": {"cell": {"a": 19.823, "b": 3.878, "c": 7.22, "beta": 95.34}, "sites": [["Pu", "4i", 0.3448, 0, 0.6719], ["V", "2a", 0, 0, 0], ["Cl", "4i", 0.1034, 0, 0.5337], ["Cl", "4i", 0.126, 0, 0.0329], ["Cl", "4i", 0.2596, 0, 0.3124], ["Cl", "4i", 0.4914, 0, 0.7755]], "relaxed_in": "r²SCAN+U+rVV10 (U = 1 eV on V)", "starting_structure": "a calculated one from the Alexandria database"}, "values": {"sites": {"Pu": {"Vzz_1e21_V_per_m2": null}, "V": {"Vzz_1e21_V_per_m2": 0.8, "asymmetry": 0.21, "isotope": "51V", "quadrupole_coupling_size_MHz": 1.01, "highest_NQR_line_MHz": 0.215}, "Cl1": {"Vzz_1e21_V_per_m2": -4.69, "asymmetry": 0.23, "Vzz_axis": "at 84° to its shortest bond (to Pu)", "isotope": "35Cl", "quadrupole_coupling_size_MHz": 9.26, "highest_NQR_line_MHz": 4.67}, "Cl2": {"Vzz_1e21_V_per_m2": -2.09, "asymmetry": 0.76, "Vzz_axis": "at 55° to its shortest bond (to V)", "isotope": "35Cl", "quadrupole_coupling_size_MHz": 4.13, "highest_NQR_line_MHz": 2.25}, "Cl3": {"Vzz_1e21_V_per_m2": -2.65, "asymmetry": 0.78, "Vzz_axis": "at 75° to its shortest bond (to Pu)", "isotope": "35Cl", "quadrupole_coupling_size_MHz": 5.23, "highest_NQR_line_MHz": 2.87}, "Cl4": {"Vzz_1e21_V_per_m2": -4.61, "asymmetry": 0.78, "Vzz_axis": "at 60° to its shortest bond (to V)", "isotope": "35Cl", "quadrupole_coupling_size_MHz": 9.11, "highest_NQR_line_MHz": 4.99}}}, "ground_state": {"method": "r²SCAN+U+rVV10", "program": "dft", "energy_above_hull_meV_per_atom": 44, "magnetic_order": "ferromagnetic", "kind_of_order_is_decided_in_this_method": false}, "notes_on_the_results": {"notes": ["In 10²¹ V/m², Vzz comes out as +19.2 (asymmetry 0.54) at Pu. That isn't given as a value, since the f shell may be partly filled, and this calculation can't be relied on for which of its orbitals are filled.", "By Löwdin's projections, Cl1's p orbital along the axis of Vzz holds 1.81 electrons, and the two across it 1.75 each on average; Cl3's p orbital along the axis of Vzz holds 1.82 electrons, and the two across it 1.76 each on average; Cl4's p orbital along the axis of Vzz holds 1.87 electrons, and the two across it 1.80 each on average. These counts move charge from anions to cations, so they compare only between sites with like neighbours, and to about 0.03 electron. In our tests an imbalance of under 0.2 electron followed the gradient poorly.", "The remaining notes are on the crystal's structure and ground state.", "The ground state's moments on plutonium are the spins alone, without the orbital moments that spin–orbit coupling brings. The real moments on plutonium, and their order, may be quite different, or they may vanish.", "The magnetic order is undecided, since the lowest states are too close to rank with confidence."]}, "run_times": {"this_property": ["r²SCAN+U+rVV10 single point with electric field gradients (11 atoms, 288 k-points, spin-polarised): 2.3 min on 16 vCPUs (Intel Xeon).", "r²SCAN+U+rVV10 single point (11 atoms, 288 k-points, spin-polarised): 88 s on 16 vCPUs (Intel Xeon).", "Together these used 61 vCPU-minutes."]}}